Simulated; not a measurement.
{"formula": "KAuH", "space_group": "C2/m", "property": "effective masses", "method": {"name": "r²SCAN without spin–orbit coupling or phonons, as the bare bands' conductivity masses, averaged over each edge's carriers at 300 K", "program": "The DFT code and BoltzTraP2 26.3.1", "known_error": "In our tests against HSE06 with spin–orbit coupling, r²SCAN's mean masses were 8% off for the electrons of 12 semiconductors and 13% off for the holes of nine, which were mostly too light."}, "notes": ["A carrier's mass is the harmonic mean over directions.", "The distance to the next band is the least at one k-point, among the states within 0.1 eV of the edge.", "Spin–orbit coupling on its heavy atoms can change the masses markedly.", "Coordinates of k are in the reciprocal axes of the conventional cell."], "structure": {"cell": {"a": 13.034, "b": 4.376, "c": 5.055, "beta": 90.39}, "sites": [["K", "4i", 0.1337, 0, 0.2871], ["Au", "4i", 0.4291, 0, 0.1828], ["H", "4i", 0.3344, 0, 0.4077]], "relaxed_in": "r²SCAN", "starting_structure": "a calculated one from the Alexandria database"}, "values": {"electron_mass_mₑ": 0.46, "electron_masses_by_direction_mₑ": {"at 21° from the normal to the ab plane": 0.37, "along b": 0.41, "along [10−1]": 0.76}, "electron_density_of_states_mass_mₑ": 0.68, "effective_density_of_conduction_states_at_300_K_per_cm3": 1.4e+19, "conduction_bottom_at": "zone-boundary point k = (1, 0, −0.5)", "distance_to_the_next_conduction_band_eV": 1.85, "hole_mass_mₑ": 0.9, "hole_masses_by_direction_mₑ": {"at 33° from c": 0.35, "at 13° from [101]": 3.5, "along b": 4.9}, "hole_density_of_states_mass_mₑ": 1.8, "effective_density_of_valence_states_at_300_K_per_cm3": 5.8e+19, "valence_top_at": "zone-boundary point k = (1, 0, 0)", "distance_to_the_next_valence_band_eV": 1.87}, "ground_state": {"method": "r²SCAN", "program": "dft", "energy_above_hull_meV_per_atom": 32, "magnetic_order": "none"}, "notes_on_the_results": {"notes": ["The remaining notes are on the crystal's structure and ground state.", "At its size, the gap in r²SCAN is typically 20 to 40% too narrow, by our tests, and can be under half the real one."]}, "run_times": {"this_property": ["r²SCAN single point with band energies (6 atoms, 72 k-points, bands at 112 k-points): 15 s on 4 vCPUs (Intel Xeon).", "r²SCAN single point with band energies, 4 runs (6 atoms, 72 k-points): from 6 s (bands at 299 k-points) to 10 s (bands at 320 k-points) on 16 vCPUs (Intel Xeon), summing to 31 s.", "BoltzTraP2, band interpolation and Boltzmann transport (6 atoms, 2 bands, 637 irreducible k-points): 5 s on 4 vCPUs (AMD EPYC).", "Together these used 9.6 vCPU-minutes."]}}